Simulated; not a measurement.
{"formula": "PbBi2S4", "space_group": "Pnma", "property": "relaxed structure and ground state", "method": {"name": "r²SCAN+rVV10", "program": "dft", "spin_orbit_shift_from": {"band gap": "r²SCAN+rVV10+SOC", "formation energy": "r²SCAN+rVV10+SOC"}, "in_general": "The crystal is relaxed with density functional theory in a plane-wave PAW code, using r²SCAN+rVV10, with spin. That is r²SCAN, a meta-GGA functional, with the nonlocal rVV10 term for dispersion forces. DFT starts from a learned potential's guess (PET-MAD or PET-OMat) where that lies near the starting structure, and from the starting structure too where the guess goes far. A few collinear magnetic orders are tried wherever a moment survives, and the relaxation keeps the starting symmetry unless such an order lowers it. All this is at 0 K, for perfectly ordered crystals, without zero-point energy, spin–orbit coupling or a Hubbard U.", "caveats": ["The edges weren't searched for, so the gap with spin–orbit coupling may be narrower."]}, "values": {"volume_Å3_per_atom": 25.01, "density_g_per_cm3": 7.15, "formation_energy_eV_per_atom": -0.519, "cohesive_energy_eV_per_atom": 3.45, "band_gap_eV": 1.23, "least_direct_gap_eV": 1.34, "formation_energy_with_spin_orbit_eV_per_atom": -0.39, "band_gap_with_spin_orbit_eV": 0.81, "magnetic_order": "none"}, "structure": {"cell": {"a": 11.846, "b": 4.062, "c": 14.552}, "sites": [["Pb", "4c", 0.2426, 0.25, 0.1532], ["Bi", "4c", 0.0699, 0.25, 0.8924], ["Bi", "4c", 0.0943, 0.25, 0.3978], ["S", "4c", 0.0146, 0.25, 0.2139], ["S", "4c", 0.0587, 0.25, 0.5904], ["S", "4c", 0.2653, 0.25, 0.8006], ["S", "4c", 0.3433, 0.25, 0.5148]], "relaxed_in": "r²SCAN+rVV10", "starting_structure": "a measured one from the Crystallography Open Database", "before_relaxation": {"space_group": "Pnma", "cell": {"a": 11.802, "b": 4.076, "c": 14.569}, "sites": [["Pb", "4c", 0.2467, 0.25, 0.1526], ["Bi", "4c", 0.0681, 0.25, 0.8906], ["Bi", "4c", 0.1019, 0.25, 0.4053], ["S", "4c", 0.0174, 0.25, 0.2117], ["S", "4c", 0.0532, 0.25, 0.5931], ["S", "4c", 0.2587, 0.25, 0.7972], ["S", "4c", 0.3356, 0.25, 0.5161]]}}, "measured": ["Measured at an unlisted temperature: a = 11.802 Å, b = 4.076 Å and c = 14.569 Å (Olsen et al., Physics and Chemistry of Minerals, 2007; COD 9010916). The relaxed volume is 0.1% smaller. In the measured cell, the relaxed fractional coordinates put every atom within 0.15 Å of its measured place."], "notes_on_the_results": {"notes": ["Relaxed PbBi₂S₄: space group Pnma, 28 atoms in the primitive cell, 25.01 Å³ per atom, 7.15 g/cm³", "Neighbours: Pb has 7 S at 2.84 to 3.24 Å [1 more S at 3.76 Å]. Bi1 has 6 S at 2.67 to 3.01 Å [BiS₆ octahedron, uneven bonds, angles 86 to 96°]. Bi2 has 7 S (6 at 2.73 to 2.98 and 1 at 3.41 Å). S1 has 3 Bi (2 at 2.74 and 1 at 2.84 Å) and 1 Pb at 2.84 Å. S2 has 3 Bi (2 at 2.73 and 1 at 2.83 Å) and 2 Pb at 3.24 Å. S3 has 3 Bi (1 at 2.67 and 2 at 2.98 Å) and 2 Pb at 2.96 Å. S4 has 4 Bi (2 at 2.89, 1 at 3.01 and 1 at 3.41 Å) and 2 Pb at 3.04 Å. The shortest Pb–Bi distance is 3.97 Å.", "DFT ends in this structure both from the starting structure and from a learned potential's guess.", "Formation energy: −0.519 eV per atom, from fcc Pb (space group Fm-3m), rhombohedral Bi (space group R-3m) and orthorhombic S₈ (space group Fddd).", "Magnetism: no moments survive from a start with parallel spins.", "Band gap (r²SCAN+rVV10): 1.23 eV, indirect, from the zone-boundary point k = (0, 0.5, 0) to a point near k = (0.39, 0, 0). The least direct gap is 1.34 eV, at a point near k = (0.39, 0, 0). Here k is in the reciprocal axes of the conventional cell.", "Band gap in r²SCAN+rVV10, with spin–orbit coupling: 0.81 eV, against 1.23 eV without it. The edges weren't searched for, so the gap with it may be narrower. With it the least direct gap is 0.92 eV. The gaps alone don't show whether the coupling has inverted the bands.", "In r²SCAN+rVV10 the coupling raises the formation energy by 0.129 eV per atom, to −0.390."]}, "run_times": {"this_calculation": ["The learned potential PET-MAD, first guess at the structure, which DFT may not use (28 atoms): 10 s on 4 vCPUs (AMD EPYC).", "r²SCAN+rVV10 single point, 4 runs (28 atoms): from 20 s (12 k-points) to 53 s (12 k-points, spin-polarised) on 4 vCPUs (Intel Xeon), summing to 2.3 min.", "r²SCAN+rVV10 relaxation, 3 runs (28 atoms, 12 k-points): from 29 s (5 steps) to 77 s (9 steps) on 4 vCPUs, summing to 2.6 min.", "r²SCAN+rVV10 single point with band energies, 3 runs (28 atoms, 12 k-points): from 32 s (bands at 23 k-points) to 84 s (bands at 21 k-points) on 4 vCPUs, summing to 2.6 min.", "r²SCAN+rVV10+SOC single point with band energies (28 atoms, 12 k-points, bands at 12 k-points): 31 s on 16 vCPUs (AMD EPYC).", "Together these used 39 vCPU-minutes."]}}